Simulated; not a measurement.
{"formula": "CsKNaSb", "space_group": "P-3m1", "property": "orbital make-up of the electronic states", "method": {"name": "r²SCAN+rVV10, with Löwdin's projections of the states", "program": "our DFT code", "known_error": "In our tests on 61 crystals, our DFT code and VASP agreed within 0.05 eV on a centre and 1 point on a share nine times in ten, but another choice of orbitals often changes a share by 10 to 60% of itself, and typically moves a centre by 0.1 eV, or by 0.3 for an early metal's d and 0.7 for a metal's p."}, "notes": ["Our DFT code projects the states on free atoms' orbitals, made orthogonal by Löwdin's method, and our own script averages over energy, so counts and shares are approximate.", "A shell's centre is the mean energy of the middle 80% of its filled states, over all its element's atoms, and its marks are the means around their 10% and 90% points. Its count includes its share of the bonds, so a formally empty shell has one too.", "Energies are from the valence-band top, and states are counted down to −17 eV. A shell may have gaps between its marks, so its centre is a mean and needn't be a level. Weight in a distant band can pull a mark far out, and the centre too.", "The shares of the highest filled and the lowest empty state are means over any states that are degenerate with them. Those within 0.3 eV can differ, since a flatter band nearby can outweigh that state.", "The empty d shell of Cs isn't projected on, so the other atoms' shares take in part of that weight.", "These states are calculated without spin–orbit coupling, which would split Cs 5p and Sb 5p.", "The remaining notes are on the crystal's structure and ground state.", "Without spin–orbit coupling, a narrow gap in r²SCAN+rVV10 of a compound of Sb, Te, Hg or Tl can be too wide as well as too narrow.", "With spin–orbit coupling a gap in r²SCAN+rVV10 is usually too narrow, so it needn't be nearer the real one than the gap without."], "caution": "Some of these results are doubtful; see the notes after them.", "values": {"filled_shells": {"Cs 5p": {"electrons_per_atom": 6.0, "centre_eV": -9.67, "lower_mark_eV": -10.1, "upper_mark_eV": -9.3}, "K 3p": {"electrons_per_atom": 6.0, "centre_eV": -14.63, "lower_mark_eV": -14.7, "upper_mark_eV": -14.5}, "Sb 5s": {"electrons_per_atom": 1.8, "centre_eV": -7.3, "lower_mark_eV": -7.5, "upper_mark_eV": -7.3}, "Sb 5p": {"electrons_per_atom": 4.7, "centre_eV": -0.45, "lower_mark_eV": -1.1, "upper_mark_eV": -0.1}}, "shares_within_0.3_eV_of_the_valence_band_top_percent": {"Sb 5p": 91, "the rest": 9}, "shares_within_0.3_eV_of_the_conduction_band_bottom_percent": {"Sb 5s": 21, "Sb 5p": 10, "the rest": 69}, "shares_of_the_highest_filled_state_percent": {"Sb 5p": 95, "the rest": 5}, "shares_of_the_lowest_empty_state_percent": {"Sb 5s": 24, "the rest": 76}}, "structure": {"cell": {"a": 5.665, "c": 11.687}, "sites": [["Cs", "2d", "1/3", "2/3", 0.0915], ["K", "2d", "1/3", "2/3", 0.4187], ["Na", "2c", 0, 0, 0.279], ["Sb", "2d", "1/3", "2/3", 0.7304]], "relaxed_in": "r²SCAN+rVV10", "starting_structure": "a calculated one from the Open Quantum Materials Database"}, "ground_state": {"method": "r²SCAN+rVV10", "program": "our DFT code", "energy_above_hull_meV_per_atom": 11, "magnetic_order": "none"}, "notes_on_the_results": {"notes": ["The highest energy at which Cs 5p holds most of the states is −9.30 eV, and the next band begins 1.75 eV above that. The highest energy at which K 3p holds most of the states is −14.50 eV, and the next band begins 4.35 eV above that.", "The rest of the states lies in shells that aren't named, such as most elements' outer s, or in no orbital, as between the atoms. At the conduction-band bottom it is so large that the named shells are a poor description. Most metals' empty p shells aren't projected on, so their neighbours' counts and shares take in part of that weight."]}, "run_times": {"this_property": ["Our DFT code, r²SCAN+rVV10 single point with density of states (8 atoms, 108 k-points, 720-point k-mesh for the density of states): 24 s on 16 vCPUs (Intel Xeon)."]}}